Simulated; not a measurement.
{"formula": "YRuPd2Ga4", "space_group": "R-3m", "property": "optical response and colour of a metal", "method": {"name": "r²SCAN", "program": "dft", "known_error": "In our tests on 21 metals, its reflectance near 633 nm missed the measured one by 4 percentage points in the median, but by 19 to 28 in copper, TiN and AuAl₂, and in an earlier test by 38 in VN."}, "notes": ["The spectrum is that of independent particles, without local fields or spin–orbit coupling. The free electrons' damping isn't calculated, but taken as 0.1 eV. The transitions between bands are smeared by 0.1 eV, and their lifetimes, which would smooth peaks and dips, are left out.", "A reflectance is a flat surface's at normal incidence, and the colour is that of its mirror reflection in daylight. They and ε are means over polarisations. The film is free-standing and has that mean ε, and the sunlight is AM1.5G. The sphere is far smaller than the wavelength, and a value for a range is a mean over photon energy.", "The lowest plasmon is taken as the first energy at which ε₁ rises through zero with an ε₂ under 2, or under 5 if that zero is sharp. The strongest peak of energy loss can lie far higher. Over 8 eV ε₁ often grazes zero, so the plasmon can be many eV wide, and another zero could have counted. Its energy hasn't been tested against measurement."], "structure": {"cell": {"a": 4.212, "c": 26.157}, "sites": [["Y", "3a", 0, 0, 0], ["Ru", "3b", 0, 0, 0.5], ["Pd", "6c", 0, 0, 0.2367], ["Ga", "6c", 0, 0, 0.1337], ["Ga", "6c", 0, 0, 0.4003]], "relaxed_in": "r²SCAN", "starting_structure": "a calculated one from the Alexandria database"}, "values": {"unscreened_plasma_energy_of_free_electrons_eV": 4.22, "least_unscreened_plasma_energy_over_polarisations_eV": 2.37, "polarisation_of_plasmon_and_onset": "across c", "lowest_plasmon_eV": 14.92, "interband_onset_eV": null, "reflectance_percent": {"450 nm": 48, "550 nm": 49, "633 nm": 51, "650 nm": 51}, "permittivity_at_633_nm": {"ε1": 1.6, "ε2": 18}, "interband_ε2": {"0.5 eV": 25, "0.75 eV": 28, "1 eV": 30, "1.25 eV": 20, "1.5 eV": 21, "2 eV": 18, "3 eV": 14, "5 eV": 8.7}, "colour_CIELAB": {"L*": 75, "a*": 2, "b*": 2, "C*": 3}, "sunlight_absorbed_by_an_opaque_piece_percent": 46, "daylight_through_a_10_nm_film_percent": 28, "width_of_hyperbolic_range_eV": 0.0, "absorption_of_a_small_sphere_in_water_um2_per_um3": {"400 to 700 nm": 16, "700 to 1350 nm": 5.9}, "mean_interband_ε2_from_800_to_2500_nm": 25}, "ground_state": {"method": "r²SCAN", "program": "dft", "energy_above_hull_meV_per_atom": 82, "magnetic_order": "none"}, "notes_on_the_results": {"notes": ["The free electrons' plasma energy is 4.22 eV (4.9 across c and 2.4 along c). The plasmon is given for light polarised across c, where the crystal conducts best. That polarisation's ε₁ first rises through zero at 1.67 eV, but with an ε₂ of 18 that is too damped to count as a plasmon. The lowest zero that is sharp, or has little loss, is the plasmon at 14.92 eV.", "Up to 8 eV, the mean ε₂ of the transitions between bands has a local peak of 8.7 at 5.1 eV. For light polarised across c, the ε₂ of the transitions between bands is already over 1 at 0.3 eV, the lowest energy that is looked at, so no onset is given. A clear window, in which it stays under 1 just above the plasmon, is looked for only where the plasmon lies under 5 eV.", "At 633 nm, depending on the polarisation, it reflects 53% across c and 47% along c, a contrast of 6 points.", "Between 0.5 and 5 eV, a small sphere of it in water absorbs with its most prominent peak at 4.56 eV, where its cross-section for each volume is 52 μm² per μm³ and ε is 0.22 + 6.7i for the polarisation that absorbs most. The sphere's plasmon needs ε₁ near −3.5 and a small ε₂.", "From 0.44 eV to 1.66 eV, ε₁ is negative for one polarisation and positive for another, and that is the widest of several such stretches. But to count as hyperbolic it has to be larger in size than ε₂ in both, and no such range is 0.05 eV wide. Within that stretch it comes nearest at 0.64 eV, where ε is −28 + 42i across c and 14 + 24i along c."]}, "run_times": {"this_property": ["r²SCAN single point with independent-particle optics (8 atoms, 400 k-points, 120 bands, k·p interpolation between the k-points): 44 s on 4 vCPUs (AMD EPYC)."]}}